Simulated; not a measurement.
{"formula": "Y3Fe7Al2", "space_group": "R-3m", "property": "Bader charges", "method": {"name": "r²SCAN, with Bader's analysis of the density", "program": "our DFT code", "known_error": "In our tests on over 100 crystals, our DFT code's and VASP's mean charges of an element differed by 0.01 e in the median, and by about 0.3 e at most, in perchlorates, where our DFT code's match a calculation with all the electrons."}, "notes": ["Sites are numbered by element in the order of the structure's list, and are given only where an element's atoms differ by 0.05 e or more.", "A Bader charge is not an oxidation state: in a salt it's usually smaller, and in an alloy it also counts how the atoms share the space.", "Our own script averages the atoms' charges, and gives any maximum of the density on a bond between two like atoms of a non-metal or metalloid to those atoms.", "Electrons between the atoms, as in an electride, count as an atom's unless the density has a maximum there.", "The remaining notes are on the crystal's structure and ground state.", "r²SCAN puts the magnetic metals Cr, Fe and Co too low in energy beside many of their compounds, so one that has been made can seem unstable, most of all where that element is among its competing phases.", "r²SCAN can give a metal moments that are too large, or that the real one lacks, and can choose the wrong order."], "values": {"mean_charges_e": {"Y": 1.5, "Fe": -0.79, "Al": 0.53}, "charges_of_unlike_sites_e": {"Y1": 1.54, "Y2": 1.47, "Fe1": -0.59, "Fe2": -0.83}, "mean_basin_volumes_Å3": {"Y": 15.3, "Fe": 17.7, "Al": 12.6}}, "structure": {"cell": {"a": 5.226, "c": 24.727}, "sites": [["Y", "3a", 0, 0, 0], ["Y", "6c", 0, 0, 0.1411], ["Fe", "3b", 0, 0, 0.5], ["Fe", "18h", 0.1639, 0.8361, 0.4165], ["Al", "6c", 0, 0, 0.332]], "relaxed_in": "r²SCAN", "starting_structure": "a calculated one from the Alexandria database"}, "ground_state": {"method": "r²SCAN", "program": "our DFT code", "energy_above_hull_meV_per_atom": 39, "magnetic_order": "ferromagnetic"}, "run_times": {"this_property": ["Our DFT code, r²SCAN single point with Bader charges (12 atoms, 512 k-points, spin-polarised): 35 s on 16 vCPUs (AMD EPYC)."]}}